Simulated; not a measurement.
{"series": "Oxygen vacancies in amorphous In–Ga–Zn oxide (In:Ga:Zn = 10:1:1)", "what_changes": "the site, named by the metals about the O that was taken out", "about": "These values are gathered from the members' own records, and the series may have further members that aren't given here. A pair of members is compared in the methods that have both. The methods disagree on it if two put it in opposite orders, each by more than any stated margin, and it's otherwise too close to tell if one is within that margin. Signs are counted likewise. A percentage is null where the mean size is within the margin. Agreement between methods doesn't show that they're right.", "quantities": [{"quantity": "the level (+2/0) from the conduction edge, in eV"}, {"quantity": "the level (+2/0) from the conduction edge once each charge has made the most downhill of its lowest few hops, if any, in eV"}, {"quantity": "the level (+2/0) from the conduction edge with both charges at the chosen site, before any settling elsewhere, in eV"}, {"quantity": "the formation energy at charge +2, in eV"}, {"quantity": "the formation energy at charge 0, in eV"}, {"quantity": "the barrier of the lowest hop found at charge +2 (the vacancy moves), in eV", "methods_and_checks": ["Plane-wave PAW DFT, in periodic amorphous cells of about 72 metal atoms that a learned potential quenched and r²SCAN relaxed. r²SCAN found the structures, and the hybrids are single points there. DD-PBE0 has 1/ε∞ of exact exchange, and HISS is a double range-separated hybrid. \"HSE06, relaxed\" is no single point, but has each structure converged again in HSE06. At each charge DFT relaxed starting structures about the site, and for a full shell that stayed there a learned potential proposed more. The lowest form at the site was taken, which needn't be the lowest in the cell. Where hops were searched, it then settled, step by step, into any lower minimum that it reaches with its electrons kept, either over less than 0.2 eV or, if that minimum is no hop away, by a way no higher than its lowest hop. Values are for the settled form unless they say otherwise. A vacancy lies at that O site of the perfect film which is left over when all O are matched to those by the least movement, so it can move while trapped electrons stay on some of the same metals. An ionised one often settles at another site, and its main level then includes that move. Annealing, which wasn't done, would let an ionised one find lower sites and the glass close up further about it, and so raise its levels. A hop moves an O or H by over 1.5 Å to another site, or changes what an H is bonded to. It keeps any trapped electrons at every minimum and saddle on its way, and in r²SCAN has a barrier back of at least 0.15 eV. Its barrier is r²SCAN's highest saddle over the start, with no zero-point energy or correction for images. Where it has several, those within 0.1 eV of that one were tested too, and some lower ones, as where its prefactor is large. Its rate adds the waiting time over any of them that lengthens the wait by a quarter or more in some method. An untested one may still be the slowest. A rate is along that one way, and counts no time in any minimum but the start. A hop's end may fall further. A single hop may be undone, so these aren't the activation energies of diffusion. A hop is a site's lowest of its sort in r²SCAN, even where the defect would sooner ionise. A site has no value where none of that sort was converged, and may have none where its search suggests a lower one, so those that have one needn't be typical. Nor has it one in a method in which the hop is shallow, with a filled level at its start or a counted saddle over the conduction edge or within 0.3 eV of it. Against the RPA at the same structures, 36 barriers of defects with H were on average 12% lower in r²SCAN, and 7 to 8% in HSE06 and DD-PBE0, while HISS's scattered by 12%. For 24 of bare vacancies, the root mean square difference was 5% in HSE06 and DD-PBE0, 10% in r²SCAN and 14% in HISS. Converged again in cells eight times as large, in r²SCAN at the lower cutoff, 61 barriers moved by 0.10 eV (root mean square; 12% of their mean), and most where the defect rearranges the film widely. Nine more had saddles whose filled level lay over r²SCAN's conduction edge or within 0.3 eV of it, and at least four of those ionised. Even with their electrons kept at the defect, the nine fell by 25% on average (17% in HSE06 at those structures), and two by over 75%. We found no measured barrier or rate that is known to be this defect's, so these values are unchecked. Models of films' anneals and transistors' drift that were built on like calculations have missed their tests against measurements."], "members": [{"member": "cell 1, site 130 (In3)", "note": "Its own metals are In2Zn."}, {"member": "cell 1, site 137 (In4)", "note": "Its own metals are In3Zn.", "r²SCAN": 0.44}, {"member": "cell 1, site 141 (In4)", "r²SCAN": 0.34}, {"member": "cell 1, site 161 (In3)", "note": "Its own metals are In4.", "r²SCAN": 0.23}, {"member": "cell 2, site 141 (In3)", "r²SCAN": 0.69}, {"member": "cell 2, site 75 (In2Ga)"}, {"member": "cell 2, site 77 (In2GaZn)", "r²SCAN": 0.42}, {"member": "cell 2, site 94 (In3)", "r²SCAN": 0.48}, {"member": "cell 3, site 114 (In3)", "note": "Its own metals are In4.", "r²SCAN": 0.23}, {"member": "cell 3, site 150 (In2Zn)", "note": "Its defect led to a lower form of the cell.", "r²SCAN": 0.45}, {"member": "cell 3, site 85 (In3)", "note": "Its own metals are In4. Its defect led to a lower form of the cell.", "r²SCAN": 0.49}, {"member": "cell 3, site 87 (In4)", "note": "Its own metals are In3Zn.", "r²SCAN": 0.98}, {"member": "cell 4, site 117 (In3)", "r²SCAN": 0.64}, {"member": "cell 4, site 123 (In4)", "r²SCAN": 0.24}, {"member": "cell 4, site 130 (In2Ga)", "note": "Its own metals are In3Zn.", "r²SCAN": 1.08}, {"member": "cell 4, site 170 (In3)", "note": "Its defect led to a lower form of the cell.", "r²SCAN": 0.44}, {"member": "cell 5, site 167 (In3Zn)", "note": "Its own metals are In2Zn.", "r²SCAN": 0.63}, {"member": "cell 5, site 176 (In2Ga)", "note": "Its own metals are In4.", "r²SCAN": 0.24}, {"member": "cell 5, site 78 (In2GaZn)", "note": "Its own metals are In2Zn.", "r²SCAN": 0.64}, {"member": "cell 5, site 95 (In3Ga)", "note": "Its own metals are In3.", "r²SCAN": 0.58}, {"member": "cell 6, site 122 (Ga2Zn)", "note": "Its own metals are In2Zn2.", "r²SCAN": 0.32}, {"member": "cell 6, site 125 (In4)", "r²SCAN": 0.41}, {"member": "cell 6, site 133 (In4)", "r²SCAN": 0.22}, {"member": "cell 6, site 79 (In4)", "note": "Its own metals are In2Ga. Its defect led to a lower form of the cell.", "r²SCAN": 0.78}, {"member": "cell 7, site 116 (In3Ga)", "r²SCAN": 0.95}, {"member": "cell 7, site 121 (In4)"}, {"member": "cell 7, site 128 (In2Ga)", "note": "Its own metals are In4.", "r²SCAN": 0.21}, {"member": "cell 7, site 153 (In2GaZn)", "note": "Its own metals are In2Zn. Its defect led to a lower form of the cell.", "r²SCAN": 0.35}]}, {"quantity": "the barrier of the lowest hop found at charge 0 (the vacancy moves), in eV", "methods_and_checks": ["Plane-wave PAW DFT, in periodic amorphous cells of about 72 metal atoms that a learned potential quenched and r²SCAN relaxed. r²SCAN found the structures, and the hybrids are single points there. DD-PBE0 has 1/ε∞ of exact exchange, and HISS is a double range-separated hybrid. \"HSE06, relaxed\" is no single point, but has each structure converged again in HSE06. At each charge DFT relaxed starting structures about the site, and for a full shell that stayed there a learned potential proposed more. The lowest form at the site was taken, which needn't be the lowest in the cell. Where hops were searched, it then settled, step by step, into any lower minimum that it reaches with its electrons kept, either over less than 0.2 eV or, if that minimum is no hop away, by a way no higher than its lowest hop. Values are for the settled form unless they say otherwise. A vacancy lies at that O site of the perfect film which is left over when all O are matched to those by the least movement, so it can move while trapped electrons stay on some of the same metals. An ionised one often settles at another site, and its main level then includes that move. Annealing, which wasn't done, would let an ionised one find lower sites and the glass close up further about it, and so raise its levels. A hop moves an O or H by over 1.5 Å to another site, or changes what an H is bonded to. It keeps any trapped electrons at every minimum and saddle on its way, and in r²SCAN has a barrier back of at least 0.15 eV. Its barrier is r²SCAN's highest saddle over the start, with no zero-point energy or correction for images. Where it has several, those within 0.1 eV of that one were tested too, and some lower ones, as where its prefactor is large. Its rate adds the waiting time over any of them that lengthens the wait by a quarter or more in some method. An untested one may still be the slowest. A rate is along that one way, and counts no time in any minimum but the start. A hop's end may fall further. A single hop may be undone, so these aren't the activation energies of diffusion. A hop is a site's lowest of its sort in r²SCAN, even where the defect would sooner ionise. A site has no value where none of that sort was converged, and may have none where its search suggests a lower one, so those that have one needn't be typical. Nor has it one in a method in which the hop is shallow, with a filled level at its start or a counted saddle over the conduction edge or within 0.3 eV of it. Against the RPA at the same structures, 36 barriers of defects with H were on average 12% lower in r²SCAN, and 7 to 8% in HSE06 and DD-PBE0, while HISS's scattered by 12%. For 24 of bare vacancies, the root mean square difference was 5% in HSE06 and DD-PBE0, 10% in r²SCAN and 14% in HISS. Converged again in cells eight times as large, in r²SCAN at the lower cutoff, 61 barriers moved by 0.10 eV (root mean square; 12% of their mean), and most where the defect rearranges the film widely. Nine more had saddles whose filled level lay over r²SCAN's conduction edge or within 0.3 eV of it, and at least four of those ionised. Even with their electrons kept at the defect, the nine fell by 25% on average (17% in HSE06 at those structures), and two by over 75%. We found no measured barrier or rate that is known to be this defect's, so these values are unchecked. Models of films' anneals and transistors' drift that were built on like calculations have missed their tests against measurements."], "members": [{"member": "cell 1, site 141 (In4)", "note": "In r²SCAN it would probably ionise first."}, {"member": "cell 2, site 141 (In3)", "note": "In r²SCAN it would probably ionise first."}, {"member": "cell 2, site 75 (In2Ga)", "note": "In r²SCAN it would probably ionise first."}, {"member": "cell 4, site 117 (In3)", "note": "In r²SCAN it would probably ionise first."}, {"member": "cell 5, site 167 (In3Zn)", "note": "In r²SCAN it would probably ionise first."}, {"member": "cell 5, site 176 (In2Ga)", "note": "In r²SCAN it would probably ionise first."}, {"member": "cell 5, site 95 (In3Ga)", "note": "In r²SCAN it would probably ionise first."}, {"member": "cell 6, site 122 (Ga2Zn)", "note": "In r²SCAN it would probably ionise first."}, {"member": "cell 6, site 79 (In4)", "note": "Its defect led to a lower form of the cell. In r²SCAN it would probably ionise first."}, {"member": "cell 7, site 121 (In4)", "note": "In r²SCAN it would probably ionise first."}, {"member": "cell 7, site 128 (In2Ga)", "note": "In r²SCAN it would probably ionise first."}]}]}